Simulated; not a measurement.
{"formula": "SrMn2Sb2", "space_group": "P-3m1", "property": "Mössbauer parameters", "of": {"nucleus": "121Sb"}, "method": {"name": "r²SCAN+rVV10", "program": "dft", "known_error": "In our tests its isomer shifts missed 16 measured ones by 0.5 mm/s on average, and its quadrupole couplings missed 83 measured ones of various elements, three of them Sb's, by 10% in the median."}, "notes": ["The parameters are for atoms at rest. Velocities are for the γ ray of 37.13 keV. The coupling is eQVzz, for the ground level's tabulated quadrupole moment Q of −543 mb (Stone, IAEA, INDC(NDS)-0833, 2021).", "The hyperfine field rests on the calculated magnetic order, leaves out its orbital and dipolar parts, and isn't given as a value. At Sb in Pd₂MnSb it was 15% too large (Phys. Rev. C 13, OSTI 7362589).", "The isomer shift is against InSb, from the density at the nucleus by a straight line that is fitted to the measured shifts of 16 sites. In our tests that line put InSb itself at +0.47 mm/s, and not at zero. How well it ranks similar crystals hasn't been tested.", "Spin–orbit coupling is left out, which can move the gradients at and beside Sb. In our tests it moved some heavy elements' by next to nothing, and Bi's in Bi₂Se₃ by over half.", "The gradients are those of the magnetic state, whose order, uneven filling of the orbitals or slight distortion can give a site a gradient or an asymmetry that the structure's symmetry forbids.", "The remaining notes are on the crystal's structure and ground state.", "Without a U, the gap in r²SCAN+rVV10 of a compound with moments on an open d shell can be several times too narrow.", "With spin–orbit coupling a gap in r²SCAN+rVV10 is usually too narrow, so it needn't be nearer the real one than the gap without.", "r²SCAN+rVV10 can choose the wrong magnetic order, or give one to a crystal that really has none."], "structure": {"cell": {"a": 4.563, "c": 7.708}, "sites": [["Sr", "1a", 0, 0, 0], ["Mn", "2d", "1/3", "2/3", 0.3828], ["Sb", "2d", "1/3", "2/3", 0.7342]], "relaxed_in": "r²SCAN+rVV10", "starting_structure": "a calculated one from the Materials Project"}, "values": {"sites": {"Sb": {"isomer_shift_mm_per_s": 1.63, "quadrupole_coupling_mm_per_s": 0.73, "Vzz_1e21_V_per_m2": -1.67, "asymmetry": 0, "Vzz_axis": "along c (towards a neighbouring Mn)", "contact_hyperfine_field_T": null}}}, "ground_state": {"method": "r²SCAN+rVV10", "program": "dft", "energy_above_hull_meV_per_atom": 0, "magnetic_order": "antiferromagnetic"}, "notes_on_the_results": {"notes": ["At Sb the calculation gives a contact hyperfine field of size 8.0 T.", "By Löwdin's projections, Sb's valence shell holds 1.59 s and 4.33 p electrons, of which the p orbital along the axis of Vzz holds 1.44 electrons, and the two across it 1.45 each on average. These counts move charge from anions to cations, so they compare only between sites with like neighbours, and to about 0.03 electron. In our tests an imbalance of under 0.2 electron followed the gradient poorly. In a few test crystals an s electron was worth about −19 mm/s of shift, and a p electron +1."]}, "run_times": {"this_property": ["r²SCAN+rVV10 single point with electric field gradients (5 atoms, 384 k-points, spin-polarised): 31 s on 4 vCPUs (AMD EPYC).", "r²SCAN+rVV10 single point (5 atoms, 384 k-points, spin-polarised): 55 s on 4 vCPUs (AMD EPYC).", "Together these used 5.7 vCPU-minutes."]}}